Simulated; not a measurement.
{"formula": "C13H9AgN4O3", "space_group": "Cc", "property": "refractive index and optical absorption", "method": {"name": "r²SCAN+rVV10 by independent particles, moved to HSE06's gap, without excitons, local fields, phonons or spin–orbit coupling", "program": "dft", "known_error": "In our tests on 54 crystals with direct gaps over 1.2 eV, it missed the refractive index measured below the gap by 3% on average, while Abbe numbers were about a quarter too high, and absorption near the edge was often only half the measured."}, "notes": ["Local fields would lower the index and the absorption most for light polarised perpendicular to its chains.", "The onsets share the error of HSE06's gap. In our tests on 80 compounds of Cu or Ag, HSE06 missed the measured gap by 0.35 eV on average, and was usually too narrow.", "Coordinates of k are in the reciprocal axes of the conventional cell.", "The remaining notes are on the crystal's structure and ground state.", "r²SCAN+rVV10 puts Cu's and Ag's filled d levels too high, so such a compound's gap is typically 0.6 to 1.1 eV too narrow, and can close."], "caution": "The crystal's structure or ground state is in some doubt; see the notes after the results.", "structure": {"cell": {"a": 13.882, "b": 12.588, "c": 6.883, "beta": 103.44}, "sites": [["Ag", "4a", 0.0007, 0.1819, 0.0146], ["C", "4a", 0.0655, 0.0633, 0.6009], ["C", "4a", 0.1273, 0.1512, 0.6168], ["C", "4a", 0.135, 0.4221, 0.9978], ["C", "4a", 0.1658, 0.4742, 0.519], ["C", "4a", 0.1972, 0.0526, 0.139], ["C", "4a", 0.1992, 0.3405, 0.0894], ["C", "4a", 0.2281, 0.1345, 0.6415], ["C", "4a", 0.2311, 0.1636, 0.1562], ["C", "4a", 0.2615, 0.4487, 0.6303], ["C", "4a", 0.264, 0.0312, 0.6521], ["C", "4a", 0.2963, 0.3667, 0.202], ["C", "4a", 0.327, 0.1898, 0.27], ["C", "4a", 0.326, 0.4735, 0.22], ["O", "4a", 0.4138, 0.2821, 0.868], ["O", "4a", 0.4452, 0.1247, 0.999], ["O", "4a", 0.4785, 0.1603, 0.7131], ["N", "4a", 0.0989, 0.0364, 0.1118], ["N", "4a", 0.1682, 0.2381, 0.0718], ["N", "4a", 0.3578, 0.2885, 0.2962], ["N", "4a", 0.4455, 0.1891, 0.8622], ["H", "4a", 0.0618, 0.4011, 0.9112], ["H", "4a", 0.0962, 0.2303, 0.6124], ["H", "4a", 0.1158, 0.4127, 0.4463], ["H", "4a", 0.2785, 0.2009, 0.6531], ["H", "4a", 0.286, 0.3669, 0.6475], ["H", "4a", 0.3422, 0.0162, 0.6669], ["H", "4a", 0.376, 0.1285, 0.3475], ["H", "4a", 0.3995, 0.493, 0.3075], ["H", "4a", 0.4863, 0.4258, 0.0788]], "relaxed_in": "r²SCAN+rVV10", "starting_structure": "a measured one from the Crystallography Open Database"}, "values": {"refractive_index_at_long_wavelengths": 1.94, "electronic_permittivity": 3.77, "refractive_index_at_589_nm": 2.05, "refractive_index_at_589_nm_by_polarisation": {"at 10° from c": 1.69, "nearly perpendicular to the bc plane": 2.04, "along b": 2.36}, "birefringence_at_long_wavelengths": 0.553, "birefringence_at_589_nm": 0.675, "abbe_number": null, "onset_of_direct_absorption_at_1_per_μm_eV": 2.74, "onset_above_band_gap_eV": 0.07, "onset_of_direct_absorption_at_10_per_μm_eV": 3.56, "direct_absorption_at_589_nm_per_μm": 0, "efficiency_of_an_ideal_solar_cell_0.5_μm_thick_by_direct_absorption_percent": 7.7}, "ground_state": {"method": "r²SCAN+rVV10", "program": "dft", "energy_above_hull_meV_per_atom": 376, "magnetic_order": "none"}, "notes_on_the_results": {"notes": ["Every transition is moved up by 1.13 eV, which makes the least direct gap 2.73 eV, as in HSE06. The band gap in HSE06 is 2.67 eV, and without phonons nothing is absorbed between the two.", "The transition across r²SCAN+rVV10's least direct gap, at the zone-boundary point k = (1, 0, 0), is weak: its Kane energy 2|p|²/m is 0.07 eV, as a mean over polarisations. The first transition at that point whose mean Kane energy is 1 eV or more lies 1.16 eV higher.", "The polarisations' onsets lie close together: their spread, from where one reaches 1 per μm to where all do, is 0.07 eV.", "Up to 10 eV, the mean ε₂, smoothed by 0.1 eV, has peaks of 3.7 at 4.0 eV, 3.1 at 5.0 eV, 4.8 at 6.8 eV and 1.5 at 9.6 eV.", "The mean index rises by 0.1162 from 656 to 486 nm, for an Abbe number of 9.0, which doesn't count, since the crystal absorbs at or near those wavelengths.", "Sunlight (AM1.5G) offers 4.3 mA/cm² above the band gap of 2.67 eV, of which a film 500 nm thick on a mirror, with no reflection at its front, absorbs 3.5 by direct transitions. With only the radiative loss of a perfect absorber with that gap, a film's efficiency would be 7.7%.", "The remaining notes are on the crystal's structure and ground state.", "The crystal's relaxation moved far from the starting structure.", "Its volume ends 9% smaller than in the measured structure from which it began. The calculation leaves out thermal and zero-point expansion."]}, "run_times": {"this_property": ["HSE06 single point with band energies (60 atoms, 24 k-points, bands at 4 k-points): 54 s on 32 vCPUs (AMD EPYC).", "r²SCAN+rVV10 single point with independent-particle optics (60 atoms, 30 k-points, 15-point k-mesh for the optics, 261 bands, k·p interpolation between the k-points): 51 s on 16 vCPUs (AMD EPYC).", "r²SCAN+rVV10 single point with independent-particle optics (60 atoms, 30 k-points, 1 k-point for the optics, 78 empty bands): 47 s on 16 vCPUs (AMD EPYC).", "Together these used 55 vCPU-minutes."]}}